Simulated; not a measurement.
{"formula": "TlOsF6", "space_group": "R-3m", "property": "effective masses", "method": {"name": "r²SCAN without spin–orbit coupling or phonons, as the bare bands' conductivity masses, averaged over each edge's carriers at 300 K", "program": "The DFT code and BoltzTraP2 26.3.1"}, "notes": ["A carrier's mass is the harmonic mean over directions.", "The distance to the next band is the least at one k-point, among the states within 0.1 eV of the edge.", "The masses are averaged over magnetic domains.", "Spin–orbit coupling on its heavy atoms can change the masses markedly.", "The moments are held in their order, which a real crystal may have lost at 300 K. Another order, even of nearly the same energy, can halve or double a heavy mass.", "Values are capped at 50 mₑ. A heavier mass is only rough, and the interpolation's noise can make it far too light.", "The remaining notes are on the crystal's structure and ground state.", "With spin–orbit coupling a gap in r²SCAN is usually too narrow, so it needn't be nearer the real one than the gap without.", "The magnetic orders were compared without spin–orbit coupling, which is strong on Os, and can change which is lowest.", "r²SCAN can choose the wrong magnetic order, or give one to a crystal that really has none."], "caution": "Some of these results are doubtful; see the notes after them.", "structure": {"cell": {"a": 5.524, "c": 15.351}, "sites": [["Tl", "3a", 0, 0, 0], ["Os", "3b", 0, 0, 0.5], ["F", "18h", 0.1601, 0.8399, 0.4281]], "relaxed_in": "r²SCAN", "starting_structure": "a calculated one from the Alexandria database"}, "values": {"electron_mass_mₑ": 20, "electron_masses_by_direction_mₑ": {"in the ab plane": 13, "along c": "over 50"}, "electron_density_of_states_mass_mₑ": 18, "effective_density_of_conduction_states_at_300_K_per_cm3": 1.9e+21, "distance_to_the_next_conduction_band_of_its_spin_eV": 0.0, "hole_mass_mₑ": 13, "hole_masses_by_direction_mₑ": {"in the ab plane": 9.3, "along c": 46}, "hole_density_of_states_mass_mₑ": 19, "effective_density_of_valence_states_at_300_K_per_cm3": 2e+21, "distance_to_the_next_valence_band_of_its_spin_eV": 0.0}, "ground_state": {"method": "r²SCAN", "program": "dft", "energy_above_hull_meV_per_atom": 30, "magnetic_order": "antiferromagnetic"}, "notes_on_the_results": {"notes": ["Electrons: 13.4 mₑ in the ab plane and 250 along c, with a harmonic mean of 19.6. Their density-of-states mass, with all bands and valleys, is 18.0 mₑ. At the edge's own wavevector, the next band of its spin lies 0.05 eV higher. Among the states within 0.1 eV of the edge, that vertical distance falls to zero.", "The gap of these bands, 2.09 eV, is well under HSE06's, 3.51, so their edges may be other states than the real ones, or have other shapes.", "The magnetic cell is twice as large as the crystal's primitive cell. That folds the bands, so the next band can be the same one, brought from another wavevector.", "The remaining notes are on the crystal's structure and ground state.", "The crystal lies 30 meV per atom above another structure of this formula, one from our own calculations in space group R-3.", "Without a U, the gap in r²SCAN of a compound with moments on an open d shell can be several times too narrow."], "on_the_method": {"known_error": "We have no test on magnets or on bands as narrow as its electrons' and holes', whose masses depend strongly on the functional, and whose real carriers often hop as small polarons."}}, "run_times": {"this_property": ["r²SCAN single point with band energies, 4 runs (16 atoms, 200 k-points, spin-polarised): from 20 s (bands at 58 k-points) to 53 s (bands at 320 k-points) on 16 vCPUs (AMD EPYC), summing to 2.7 min.", "BoltzTraP2, band interpolation and Boltzmann transport (16 atoms, 12 bands, 292 irreducible k-points): 6 s on 4 vCPUs (Intel Xeon).", "Together these used 44 vCPU-minutes."]}}